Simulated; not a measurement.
{"formula": "Sr3ScP3", "space_group": "P2_1/c", "property": "point defect", "of": {"defect": "interstitial Sc"}, "method": {"name": "DD-RSH-CAM supercell at one k-point, with the atoms held where r²SCAN+rVV10 left them after a search in PBEsol, and corrected for its size, with a higher spin's energy counted from its closed shell's by a second code", "program": "VASP 6.6.1, with our DFT code for the band gap and the permittivities, our DFT code for the energy of a higher spin against its closed shell, and pydefect 0.10.1 for the correction", "known_error": "This sort of defect wasn't checked systematically, but donors' levels deeper than 0.1 eV were 0.4 eV from measured ones on average, and anion vacancies' 0.2 eV. None of those checks against measurement had a state whose energy was counted from its closed shell's by a second code, as one is here."}, "notes": ["Charges from +3 to +1 were calculated, in a supercell of 56 atoms whose images lie 11.6 Å apart. There, at one mean-value k-point, away from Γ, VASP relaxed seven defect structures with PBEsol, and then, with r²SCAN+rVV10, the best at each charge that the defect held. A relaxation stops, often at its first step in the second functional, once it is predicted to gain under 4 meV more in the first or 8 meV in the second, and that gain is counted. One that runs out of steps may have up to 50 meV left. The size correction (after Kumagai and Oba) uses a static permittivity of 13.9 to 14.9 by axis.", "VASP then ran DD-RSH-CAM on three of the defect's structures and on the perfect cell, with the atoms held. Those are the states that were stable in r²SCAN or might become so, with any other spin that lay lowest in PBEsol but that neither of the two could hold, and the hybrid hasn't tested any other charge. The valence-band top is the perfect cell's highest level, moved by r²SCAN's step from its k-point to the true top, and the gap of 2.7 eV is DD-RSH-CAM's by our DFT code. DD-RSH-CAM's share of exact exchange falls from 100% at short range to 15% at long range, which is the inverse of the crystal's electronic permittivity, and is half way between at 0.4 Å.", "Where Sc has a partly filled d or f shell, its levels are less sure, since its structures and spins come from semilocal functionals, and a hybrid too can misplace such a shell.", "The remaining notes are on the crystal's structure and ground state.", "The gap in r²SCAN+rVV10 is typically 20 to 30% too narrow, by our tests."], "caution": "The crystal's structure or ground state is in some doubt; see the notes after the results.", "values": {"host_band_gap_eV": 2.68, "stable_charges": [3, 2, 1, 0], "further_charges_may_be_stable": true, "transition_levels": [{"charges": "+3/+2", "above_valence_band_eV": 1.56, "below_conduction_band_eV": 1.12}, {"charges": "+2/+1", "above_valence_band_eV": 2.07, "below_conduction_band_eV": 0.61}, {"charges": "+1/0", "above_valence_band_eV": null, "below_conduction_band_eV": null}]}, "structure": {"cell": {"a": 8.717, "b": 7.664, "c": 12.157, "beta": 96.72}, "sites": [["Sr", "4e", 0.0901, 0.1666, 0.1269], ["Sr", "4e", 0.3125, 0.7356, 0.79], ["Sr", "4e", 0.4008, 0.2336, 0.9201], ["Sc", "4e", 0.1716, 0.5882, 0.0486], ["P", "4e", 0.0842, 0.0584, 0.3644], ["P", "4e", 0.2584, 0.6068, 0.5131], ["P", "4e", 0.3805, 0.0766, 0.6636]], "relaxed_in": "r²SCAN+rVV10", "starting_structure": "a calculated one from the Alexandria database"}, "ground_state": {"method": "r²SCAN+rVV10", "program": "our DFT code", "energy_above_hull_meV_per_atom": 33, "magnetic_order": "none"}, "notes_on_the_results": {"notes": ["As the Fermi level rises through the gap, the defect's charge goes from +3 to +2, then +1, then 0. (+3/+2) lies 1.56 eV above the valence-band top and 1.12 eV below the conduction-band bottom. (+2/+1) lies 2.07 eV above the valence-band top and 0.61 eV below the conduction-band bottom. (+1/0) isn't settled: at a charge of 0, a further electron may well be held like the one before it, but this method can't show by how much. It isn't known whether the defect can turn negative.", "Counting from the valence-band top, the study from r²SCAN+rVV10's energies, in HSE06's gap of 2.3 eV, has (+3/+2) at 1.27 eV; (+2/+1) at 1.75 eV; (+1/0) not settled. That puts (+3/+2) 1.08 eV and (+2/+1) 0.60 eV below HSE06's conduction-band bottom.", "At a charge of +3, it has 4 P at 2.56 to 2.63 Å. At a charge of +2, with one unpaired electron and 75% of the atoms' spin on three Sc, it has 4 P at 2.57 to 2.64 Å. At a charge of +1, with two unpaired electrons and 62% of the atoms' spin on five Sc, it has 4 P at 2.59 to 2.66 Å.", "Where a closed shell's last filled and first empty orbitals lay close in energy and were at least partly localised, our DFT code relaxed it in r²SCAN+rVV10 both without spin and as a triplet. For the charge of +1, where they lay 0.22 eV apart, the triplet was then relaxed in VASP too, and there it lies 0.06 eV lower than the closed shell, and so takes its place. So the spin at +1 is unsure in r²SCAN+rVV10. Our DFT code then ran DD-RSH-CAM on both spins, each held at its own structure in r²SCAN+rVV10. The higher spin's energy is VASP's for the closed shell plus our DFT code's difference, and its atoms' spins are our DFT code's, by Hirshfeld's partition. In DD-RSH-CAM the triplet at +1 is 0.05 eV lower than the closed shell, and takes its place. That is too near for DD-RSH-CAM to settle the spin. No state with opposed spins and no net moment was sought.", "Each charge's spin was chosen at a k-point that splits degenerate levels, and in PBEsol unless another came close there or a triplet was run as above, so a higher one may be the true one. Only its likeliest places were calculated, so a lower one may have been missed. Only the nearest neighbours are listed, so longer bonds may be left out.", "The remaining notes are on the crystal's structure and ground state.", "The crystal lies 33 meV per atom above another structure of this formula, one built by analogy with a form of Sr₃InP₃, in space group Pnma."]}, "run_times": {"this_property": ["Our DFT code, r²SCAN DFPT permittivity and Born charges with their ground state (28 atoms, 18 k-points, further k-points of its own for the field's response): 67 s on 16 vCPUs (Intel Xeon).", "Our DFT code, RPA@r²SCAN dielectric matrix at one q-point with its ground state (28 atoms, 1 k-point, 3,365 empty bands, 100 eV screening cutoff): 3.1 min on 16 vCPUs (Intel Xeon).", "Our DFT code, DD-RSH-CAM single point (28 atoms, 12 k-points): 2.4 min on 32 vCPUs (Intel Xeon).", "Our DFT code, DD-RSH-CAM's screened stand-in single point with band energies (28 atoms, 12 k-points, bands at 3 k-points): 5.0 min on 32 vCPUs (Intel Xeon).", "Our DFT code, r²SCAN single point (28 atoms, 18 k-points): 25 s on 4 vCPUs (Intel Xeon).", "Our DFT code, r²SCAN single point (28 atoms, 48 k-points): 15 s on 16 vCPUs (AMD EPYC).", "Our DFT code, r²SCAN single point with band energies, 4 runs (28 atoms): from 14 s (18 k-points, bands at 24 k-points) to 28 s (18 k-points, bands at 58 k-points) on 16 vCPUs, summing to 77 s.", "Our DFT code, HSE06 single point with band energies (28 atoms, 12 k-points, bands at 3 k-points): 4.4 min on 32 vCPUs (Intel Xeon).", "Our DFT code, r²SCAN DFPT Γ-point phonons, permittivity and Born charges with their ground state (28 atoms, 18 k-points, further k-points of its own for the field's response): 5.0 min on 16 vCPUs (Intel Xeon).", "pydefect, finite-size charge corrections, 16 runs: 1 to 3 s each on 4 vCPUs (AMD EPYC), summing to 40 s.", "Our DFT code, r²SCAN+rVV10 relaxation of a supercell's atoms, to compare its spins, 2 runs (57 atoms, 1 k-point, 3 steps): 52 s and 2.7 min (spin-polarised) on 4 vCPUs (Intel Xeon).", "Our DFT code, DD-RSH-CAM single point of a supercell, to compare its spins, 2 runs (57 atoms, 1 k-point): 2.2 min and 3.9 min (spin-polarised) on 4 vCPUs (Intel Xeon).", "Its runs, timed or not, include those on the perfect crystal, and the semilocal search for the defect's structures."]}}